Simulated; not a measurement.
{"formula": "TbFe2Si2", "space_group": "I4/mmm", "property": "optical response and colour of a metal", "method": {"name": "r²SCAN", "program": "our DFT code", "known_error": "In our tests on 21 metals, its reflectance near 633 nm missed the measured one by 4 percentage points in the median, but by 19 to 28 in copper, TiN and AuAl₂, and in an earlier test by 38 in VN."}, "notes": ["The spectrum is that of independent particles, without local fields or spin–orbit coupling. The free electrons' damping isn't calculated, but taken as 0.1 eV. The transitions between bands are smeared by 0.1 eV, and their lifetimes, which would smooth peaks and dips, are left out.", "A reflectance is a flat surface's at normal incidence, and the colour is that of its mirror reflection in daylight. They and ε are means over polarisations. The film is free-standing and has that mean ε, and the sunlight is AM1.5G. The sphere is far smaller than the wavelength, and a value for a range is a mean over photon energy.", "These are the figures of the magnetic order that is given, and can change much with that order. The plasma energy and colour can be far off if the moments are false. The 4f electrons of Tb are held in the core, so every transition from or to them is missing.", "The lowest plasmon is taken as the first energy at which ε₁ rises through zero with an ε₂ under 2, or under 5 if that zero is sharp. The strongest peak of energy loss can lie far higher. Over 8 eV ε₁ often grazes zero, so the plasmon can be many eV wide, and another zero could have counted. Its energy hasn't been tested against measurement.", "The remaining notes are on the crystal's structure and ground state.", "Tb is calculated as trivalent, with its 4f electrons held in the core, so their moment and levels are left out. Its PAW file is pslibrary's, regenerated with an added f projector that was set by agreement with VASP.", "r²SCAN can give a metal moments that are too large, or that the real one lacks, and can choose the wrong order."], "structure": {"cell": {"a": 3.87, "c": 10.448}, "sites": [["Tb", "2a", 0, 0, 0], ["Fe", "4d", 0, 0.5, 0.25], ["Si", "4e", 0, 0, 0.3855]], "relaxed_in": "r²SCAN", "starting_structure": "a calculated one from the Materials Project"}, "values": {"unscreened_plasma_energy_of_free_electrons_eV": 3.95, "least_unscreened_plasma_energy_over_polarisations_eV": 3.51, "polarisation_of_plasmon_and_onset": "along c", "lowest_plasmon_eV": 16.92, "interband_onset_eV": null, "reflectance_percent": {"450 nm": 39, "550 nm": 45, "633 nm": 46, "650 nm": 47}, "permittivity_at_633_nm": {"ε1": 1.8, "ε2": 15}, "interband_ε2": {"0.5 eV": 41, "0.75 eV": 32, "1 eV": 26, "1.25 eV": 23, "1.5 eV": 20, "2 eV": 15, "3 eV": 12, "5 eV": 7.6}, "colour_CIELAB": {"L*": 73, "a*": 0, "b*": 6, "C*": 6}, "sunlight_absorbed_by_an_opaque_piece_percent": 48, "daylight_through_a_10_nm_film_percent": 32, "width_of_hyperbolic_range_eV": 0.0, "absorption_of_a_small_sphere_in_water_um2_per_um3": {"400 to 700 nm": 17, "700 to 1350 nm": 6.8}, "mean_interband_ε2_from_800_to_2500_nm": 27}, "ground_state": {"method": "r²SCAN", "program": "our DFT code", "energy_above_hull_meV_per_atom": 0, "magnetic_order_without_4f_moments": "ferromagnetic"}, "notes_on_the_results": {"notes": ["The free electrons' plasma energy is 3.95 eV (3.5 across c and 4.7 along c). The plasmon is given for light polarised along c, where the crystal conducts best. That polarisation's ε₁ first rises through zero at 1.87 eV, but with an ε₂ of 11 that is too damped to count as a plasmon. The lowest zero that is sharp, or has little loss, is the plasmon at 16.92 eV.", "Up to 8 eV, the mean ε₂ of the transitions between bands has a local peak of 9.5 at 5.8 eV. For light polarised along c, the ε₂ of the transitions between bands is already over 1 at 0.3 eV, the lowest energy that is looked at, so no onset is given. A clear window, in which it stays under 1 just above the plasmon, is looked for only where the plasmon lies under 5 eV.", "At 633 nm, depending on the polarisation, it reflects 49% across c and 41% along c, a contrast of 7 points by the unrounded values.", "The absorption of a small sphere of it in water has no strong, clear peak between 0.5 and 5 eV, but rises to 56 μm² per μm³ by 5 eV. The sphere's plasmon needs ε₁ near −3.5 and a small ε₂.", "From 0.73 eV to 1.55 eV, ε₁ is negative for one polarisation and positive for another, and that is the widest of several such stretches. But to count as hyperbolic it has to be larger in size than ε₂ in both, and no such range is 0.05 eV wide. Within that stretch it comes nearest at 1.24 eV, where ε is 5.0 + 25i across c and −12 + 19i along c."]}, "run_times": {"this_property": ["Our DFT code, r²SCAN single point with independent-particle optics (5 atoms, 1,125 k-points, 40 empty bands, spin-polarised): 3.9 min on 4 vCPUs (AMD EPYC)."]}}